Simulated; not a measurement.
{"formula": "InGaUCl6", "space_group": "P-31c", "property": "orbital make-up of the electronic states", "method": {"name": "r²SCAN+U (U = 1 eV on uranium), with Löwdin's projections of the states", "program": "dft", "known_error": "We haven't tested it with a U on an f shell, and without a U another choice of orbitals often changes a share by 10 to 60% of itself, and typically moves a centre by 0.1 eV, or by 0.3 for an early metal's d and 0.7 for a metal's p."}, "notes": ["The DFT code projects the states on free atoms' orbitals, made orthogonal by Löwdin's method, and our own script averages over energy, so counts and shares are approximate.", "A shell's centre is the mean energy of the middle 80% of its filled states, over all its element's atoms, and its marks are the means around their 10% and 90% points. Its count includes its share of the bonds, so a formally empty shell has one too.", "Energies are from the valence-band top, and states are counted down to −12 eV, or −17 for In 5s, In 5p, Ga 4s, Ga 4p, U 6d and Cl 3p. A shell may have gaps between its marks, so its centre is a mean and needn't be a level. Weight in a distant band can pull a mark far out, and the centre too.", "The U lowers the filled states of the shell that it acts on and raises the empty ones, so these figures depend on its size.", "In reality the 5f states of U are much changed by spin–orbit coupling and by correlation, which are left out, so their figures are only a rough guide.", "The shares of the highest filled and the lowest empty state are means over any states that are degenerate with them. Those within 0.3 eV can differ, since a flatter band nearby can outweigh that state.", "The rest of the states lies in shells that aren't named, such as most elements' outer s, or in no orbital, as between the atoms. Most metals' empty p shells aren't projected on, so their neighbours' counts and shares take in part of that weight.", "The d shell of U is wide enough to take in part of the neighbours' states, so its weight in the filled states can be too high.", "These states are calculated without spin–orbit coupling, which would split In 5p.", "The remaining notes are on the crystal's structure and ground state.", "The ground state's moments on uranium are the spins alone, without the orbital moments that spin–orbit coupling brings. The real moments on uranium, and their order, may be quite different, or they may vanish.", "In our tests on UO₂, CeO₂ and CeF₃, the gap in r²SCAN+U was about 1 to 3 eV too narrow (against the measured gaps in Chen and Kaltsoyannis, J. Phys. Chem. C 126, 11426, 2022; Lukens et al., Chemical Science, 2023; and Itoh et al., Journal of Luminescence, 2009).", "With spin–orbit coupling a gap in r²SCAN+U is usually too narrow, so it needn't be nearer the real one than the gap without.", "r²SCAN+U can choose the wrong magnetic order, or give one to a crystal that really has none."], "caution": "The crystal's structure or ground state is in some doubt; see the notes after the results.", "structure": {"cell": {"a": 7.45, "c": 12.699}, "sites": [["In", "2b", 0, 0, 0], ["Ga", "2c", "1/3", "2/3", 0.25], ["U", "2d", "2/3", "1/3", 0.25], ["Cl", "12i", 0.0358, 0.3825, 0.6312]], "relaxed_in": "r²SCAN+U (U = 1 eV on uranium)", "starting_structure": "a calculated one from the Alexandria database"}, "values": {"filled_shells": {"In 5s": {"electrons_per_atom": 1.9, "centre_eV": -2.41, "lower_mark_eV": -4.8, "upper_mark_eV": -0.8}, "In 5p": {"electrons_per_atom": 0.6, "centre_eV": null, "lower_mark_eV": null, "upper_mark_eV": -2.5}, "Ga 4s": {"electrons_per_atom": 2.0, "centre_eV": -3.03, "lower_mark_eV": -5.2, "upper_mark_eV": -0.9}, "Ga 4p": {"electrons_per_atom": 0.8, "centre_eV": null, "lower_mark_eV": null, "upper_mark_eV": -2.6}, "U 6d": {"electrons_per_atom": 2.1, "centre_eV": null, "lower_mark_eV": null, "upper_mark_eV": -2.6}, "U 5f": {"electrons_per_atom": 2.8, "centre_eV": -1.32, "lower_mark_eV": -3.1, "upper_mark_eV": -0.5}, "Cl 3p": {"electrons_per_atom": 5.3, "centre_eV": -3.09, "lower_mark_eV": -4.3, "upper_mark_eV": -2.1}}, "shares_within_0.3_eV_of_the_valence_band_top_percent": {"U 5f": 38, "Cl 3p": 34, "In 5s": 15, "Ga 4s": 10, "U 6d": 2, "the rest": 1}, "shares_within_0.3_eV_of_the_conduction_band_bottom_percent": {"U 5f": 86, "Cl 3p": 11, "In 5p": 1, "the rest": 2}, "shares_of_the_highest_filled_state_percent": {"Cl 3p": 38, "U 5f": 31, "In 5s": 15, "Ga 4s": 13, "U 6d": 2, "the rest": 1}, "shares_of_the_lowest_empty_state_percent": {"U 5f": 87, "Cl 3p": 9, "In 5p": 2, "the rest": 2}, "other_spins_edge_below_the_valence_band_top_eV": 0.5, "other_spins_edge_above_the_conduction_band_bottom_eV": 0.92, "top_and_bottom_have_opposite_spins": false}, "ground_state": {"method": "r²SCAN+U", "program": "dft", "energy_above_hull_meV_per_atom": 122, "magnetic_order": "ferromagnetic", "kind_of_order_is_decided_in_this_method": false}, "notes_on_the_results": {"notes": ["Part of In 5p lies far down, among the s bands, which pull its lower mark down to −15.1 eV, and can pull its centre too, which comes out at −5.38 eV, so neither is given as a value.", "Part of Ga 4p lies far down, among the s bands, which pull its lower mark down to −15.1 eV, and can pull its centre too, which comes out at −5.15 eV, so neither is given as a value.", "Part of U 6d lies far down, among the s bands, which pull its lower mark down to −15.4 eV, and can pull its centre too, which comes out at −5.84 eV, so neither is given as a value.", "The remaining notes are on the crystal's structure and ground state.", "The magnetic order is undecided, since the lowest states are too close to rank with confidence. The spins lie 7.5 Å or more apart and hardly couple, so they would be paramagnetic at all but the lowest temperatures.", "The gap depends on the order: in r²SCAN+U and on the same k-points, another state, with opposed spins and no net moment, has a gap that is 0.17 eV wider.", "The electrons with a U may settle in several states, and this is the lowest that a search found in this cell."]}, "run_times": {"this_property": ["r²SCAN+U single point with density of states (18 atoms, 48 k-points, 405-point k-mesh for the density of states, spin-polarised): 88 s on 16 vCPUs (Intel Xeon)."]}}